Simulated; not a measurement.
{"formula": "Na2UF6", "space_group": "P-3", "property": "surface energy and band edges", "of": {"face": "(1 0 -1 0)", "termination": "half a plane of Na, with 2 F at 0.47 Å beneath it as cut"}, "method": {"name": "r²SCAN+U (U = 1 eV on uranium) on a slab, with HSE06 for the band edges that are marked so", "program": "dft", "known_error": "Magnets with a gap are untested, and on ten faces of other crystals ionisation energies were on average 0.8 eV too low in r²SCAN and 0.4 eV off in HSE06, and up to 1.7 and 1.1 too low. No slab in those tests had a U."}, "notes": ["The slab was started in the crystal's magnetic order, and no other was tried at the face.", "The band edges are the crystal's own, and leave out the face's states in the gap.", "The moments are sizes, for each element's outermost atoms, however deep those lie. Each is within a sphere whose radius is about 0.4 of its atom's shortest bond, so a change in that bond at the face changes the value by that alone.", "The cut leaves half of one plane on each side, and a face that ends in a whole plane can have very different values.", "The cut breaks 18.3 Na–F (2.30 to 2.46 Å) and 4.6 U–F (2.40 Å) bonds per nm², for the two new faces together.", "The slab is bare and stoichiometric. A learned potential (PET-OMat) chose its cut and starting positions, from which r²SCAN+U relaxed it, with its middle held. A reconstruction may have been missed.", "The remaining notes are on the crystal's structure and ground state.", "The ground state's moments on uranium are the spins alone, without the orbital moments that spin–orbit coupling brings. The real moments on uranium, and their order, may be quite different, or they may vanish.", "In our tests on UO₂, CeO₂ and CeF₃, the gap in r²SCAN+U was about 1 to 3 eV too narrow (against the measured gaps in Chen and Kaltsoyannis, J. Phys. Chem. C 126, 11426, 2022; Lukens et al., Chemical Science, 2023; and Itoh et al., Journal of Luminescence, 2009).", "With spin–orbit coupling a gap in r²SCAN+U is usually too narrow, so it needn't be nearer the real one than the gap without.", "r²SCAN+U can choose the wrong magnetic order, or give one to a crystal that really has none."], "caution": "Some of these results are doubtful; see the notes after them.", "values": {"surface_energy_J_per_m2": 0.5, "ionisation_energy_eV": 5.2, "electron_affinity_eV": 3.11, "ionisation_energy_hse06_eV": 5.95, "electron_affinity_hse06_eV": 2.24, "gap_at_face_eV": 1.61, "filled_surface_states_above_valence_top_eV": 0.48, "tensile_surface_stress_averaged_over_directions_N_per_m": 0.2, "outer_atoms_move_out_from_slab_middle_A": {"Na": {"least": -0.33, "greatest": -0.01}}, "moment_within_spheres_of_topmost_atoms_μB": {"U": 1.63}, "their_moment_within_spheres_in_the_crystal_μB": {"U": 1.68}}, "structure": {"cell": {"a": 6.085, "c": 7.165}, "sites": [["Na", "1a", 0, 0, 0], ["Na", "1b", 0, 0, 0.5], ["Na", "2d", "1/3", "2/3", 0.1255], ["U", "2d", "1/3", "2/3", 0.6428], ["F", "6g", 0.0841, 0.3917, 0.393], ["F", "6g", 0.0925, 0.384, 0.8559]], "relaxed_in": "r²SCAN+U (U = 1 eV on uranium)", "starting_structure": "a measured one from the Crystallography Open Database", "slab": {"atoms": 108, "thickness_A": 15.8, "surface_cell": {"a": 7.16, "b": 12.17, "gamma": 90.0}}}, "ground_state": {"method": "r²SCAN+U", "program": "dft", "energy_above_hull_meV_per_atom": 0, "magnetic_order": "antiferromagnetic", "kind_of_order_is_decided_in_this_method": false}, "notes_on_the_results": {"notes": ["Relaxing forms new Na–F bonds of 2.17 Å in place of severed ones.", "It moves F atoms by up to 1.4 Å, so the values are of a face that has rearranged, and may no longer end as it was cut.", "In HSE06 the crystal and the slab may have their open shells in different states, so its band edges are less sure.", "In the slab's middle, the orbitals that have a U started from the crystal's own filling. Near its faces they went on from a thinner slab's, which had started from that too. The free atoms were slightly shaken. Some or all of the outer uranium ions ended in another filling than the crystal's. The outer ions' other fillings weren't searched, and one may lie lower.", "The values leave out spin–orbit coupling, which takes the crystal's gap from 2.09 to 1.76 eV, and can move both band edges.", "The remaining notes are on the crystal's structure and ground state.", "The crystal's relaxation began in space group P3 with 18 atoms in the primitive cell, and ended within 0.03 Å of the higher symmetry of space group P-3.", "The magnetic order is undecided, since the lowest states are too close to rank with confidence.", "The gap depends on the order: in r²SCAN+U and on the same k-points, another state, with a net moment of 2.0 μB per formula unit, has a gap that is 0.14 eV narrower."]}, "run_times": {"this_property": ["The learned potential PET-OMat, first guess at the structure, which DFT may not use (18 atoms): 8 s on 4 vCPUs (AMD EPYC).", "The learned potential PET-OMat, screening and relaxations of candidate slabs, 4 runs: from 2.5 min (at most 96 atoms, 1 face) to 7.6 min (at most 96 atoms, 12 faces) on 16 vCPUs (AMD EPYC), summing to 19 min.", "r²SCAN+U single point, with its SCF unconverged (54 atoms, 16 k-points, spin-polarised, cell with vacuum): 17 min on 16 vCPUs (AMD EPYC).", "r²SCAN+U single point, 11 runs (spin-polarised): from 69 s (36 atoms, 32 k-points) to 2.3 h (54 atoms, 16 k-points, cell with vacuum) on 16 vCPUs (AMD EPYC), summing to 3.1 h.", "r²SCAN+U single point, 2 runs (18 atoms, spin-polarised): 40 s (4×4×4 k-mesh) and 73 s (48 k-points) on 4 vCPUs (AMD EPYC).", "r²SCAN+U single point (54 atoms, 81 k-points, spin-polarised, cell with vacuum): 20 min on 32 vCPUs (AMD EPYC).", "r²SCAN+U relaxation in a fixed cell, 8 runs (spin-polarised): from 2.5 min (18 atoms, 48 k-points, 5 steps) to 2.3 h (108 atoms, 6 k-points, cell with vacuum, 15 steps) on 16 vCPUs (AMD EPYC), summing to 6.0 h.", "r²SCAN+U single point with band energies, 2 runs (108 atoms, 6 k-points, bands at 17 k-points, spin-polarised, cell with vacuum): 30 to 31 min each on 16 vCPUs (AMD EPYC).", "r²SCAN+U single point with band energies (18 atoms, 36 k-points, bands at 1 k-point, spin-polarised): 32 s on 4 vCPUs (AMD EPYC).", "HSE06 single point with band energies, 2 runs (18 atoms, 36 k-points, bands at 3 k-points, spin-polarised): 2.0 to 2.7 min each on 16 vCPUs (AMD EPYC).", "PBEsol+U single point, 2 runs (18 atoms, 12 k-points, spin-polarised): 8 to 9 s each on 4 vCPUs (AMD EPYC).", "PBEsol+U search for the lowest filling of the orbitals (18 atoms, 12 k-points, spin-polarised, light settings): 37 s on 4 vCPUs (AMD EPYC).", "HSE06 single point (72 atoms, 2 k-points, spin-polarised, cell with vacuum): 73 min on 16 vCPUs (AMD EPYC).", "HSE06 single point (72 atoms, 4 k-points, spin-polarised, cell with vacuum): 4.0 h on 32 vCPUs (AMD EPYC).", "Together these used 330 vCPU-hours.", "These runs were for 4 cuts of its faces together."]}}